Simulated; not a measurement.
{"material": "amorphous SiO₂/largely crystalline HfO₂ with an oxide layer of 75% Zr and 25% Ta", "family": "dipole layers between amorphous silica and largely crystalline hafnia", "design": {"dopant": "Zr", "codopant": "Ta", "share": 25}, "added_cations_1e14_per_cm2": {"Ta": 1.81, "Zr": 5.44}, "method": "Learned potentials made this structure. NEP89 quenched the two films, and PET-MAD relaxed them, and then, with every mass set to 25 u, melted the middle of the stack at 5000 K, held it at 3200 K for 4.5 ps, cooled it to 1400 K in 9 ps and then to 100 K, and relaxed it. r²SCAN at 500 eV (PAW, Γ point, dipole correction) then relaxed it for up to 12 steps, towards 0.12 eV/Å. Atoms tagged 0 stayed where the potentials put them, and those tagged 2 moved as one body. The undoped stacks' and crystalline oxides' values were calculated beforehand in the DFT code, with the same PAW files. A threshold shift is the vacuum step of a blank, which is the same stack with a layer of HfO₂, less this stack's.", "check_against_measurements": "This method missed its check: for six elements, differences between mean shifts were 0.32 V off, where 0.25 was allowed and predicting no change gives 0.44. That supports a large change's direction, and not its size. The other quantities are unchecked. No measured shift was compared for Zr.", "limits": "There is no silicon channel, gate metal or fixed charge, and the layer was put at the interface by hand. The potentials have no explicit long-range electrostatics. PET-MAD's energies favour large dipoles more than r²SCAN's do, so it probably exaggerates differences between layers. The slab's free faces can set its gap. The melt's height is fixed by an assumed volume for each oxide, which the added thickness mostly repeats.", "note": "This is one small glass. Its step scatters from glass to glass by 0.6 to 1.2 V, depending on the layer, so only the mean of many is a prediction. A state's shares are as the DFT code divides it among the atoms, and another division would give other shares.", "zero_of_the_shifts": "The blank only adds HfO₂ to HfO₂, which should shift nothing, yet its vacuum step lies 0.26 ± 0.05 V from that of the stack with no layer, for an unknown cause. So the zero of these shifts is unsure by about that much, and those from the blank were mostly more negative than the measured ones. This layer's mean shift is negative from the blank and positive from the stack with no layer, so the calculation doesn't show which way it moves a threshold.", "threshold_shift_of_all_cells_V": {"mean": -0.126, "standard_error": 0.059, "cells": 127, "mean_from_the_stack_with_no_layer": 0.139}, "r2SCAN": {"vacuum_step_hafnia_less_silica_eV": -1.995, "slab_gap_eV": 3.546, "highest_filled_state_shares": {"Si": 0.03, "O": 0.95, "Hf": 0.0, "Zr": 0.01, "Ta": 0.0}, "lowest_empty_state_shares": {"Si": 0.0, "O": 0.36, "Hf": 0.11, "Zr": 0.03, "Ta": 0.49}, "threshold_shift_V": 0.129, "largest_force_left_eV_per_angstrom": 0.062, "dopants": {"Ta": {"effective_coordination_number": 5.4, "oxygen_bond_angstrom": 1.964, "share_of_its_oxygens_on_Si": 0.0, "share_of_its_oxygens_on_Hf": 0.91}, "Zr": {"effective_coordination_number": 4.87, "oxygen_bond_angstrom": 2.049, "share_of_its_oxygens_on_Si": 0.5, "share_of_its_oxygens_on_Hf": 0.42}}, "Si_O_Si_bridges": 40, "oxygens_on_one_Si": 16, "O_O_bonds": 0}, "structure_from_the_learned_potentials": {"cell_angstrom": [10.5, 10.5, 29.0], "elements": "Si O O O O Si O Si O O O O O O O O Si O O O O Si Si O Si Si Si Si O O O O O O O O O Si O O O Si Si O O O Si O Si Si Si Si O O Si O O O O O O O Si Si O O Si Si O Si O O O O O O O Hf O O O O O O Hf Hf Hf Hf Hf Hf Hf O O Hf Hf Hf Hf Hf Hf Hf Hf Hf Hf O O O O O Hf O O O Hf O O Hf O O O O O O O O O O O O O Hf O O Hf O O O O O Hf O O O O O O O O Zr Zr O O Zr Ta O O Zr O O O Zr O O O Ta O Zr O O O", "tags": "0000011001100101111111111000100010000001101111100111010010010100111111102211121211121211122221211111122122122111212211122212221222112222111221121111111111111111111111111", "positions_angstrom": [[9.438, 1.567, 7.147], [3.667, 6.087, 7.306], [10.252, 8.343, 5.526], [7.912, 2.169, 7.3], [0.241, 3.894, 8.428], [1.393, 5.442, 11.867], [3.192, 9.25, 12.448], [0.986, 3.529, 7.054], [6.335, 0.138, 7.061], [6.674, 5.679, 11.322], [4.776, 0.146, 10.775], [3.45, 8.221, 8.829], [4.907, 9.695, 5.169], [1.006, 1.396, 11.115], [9.073, 8.654, 8.025], [2.043, 1.854, 16.537], [1.083, 0.482, 16.382], [7.296, 0.719, 10.892], [0.968, 5.418, 10.316], [5.731, 2.588, 11.56], [5.568, 3.839, 16.47], [6.251, 7.053, 10.526], [6.461, 3.011, 12.953], [8.436, 3.222, 16.035], [10.165, 4.981, 9.476], [6.342, 1.71, 7.416], [2.511, 9.424, 8.239], [1.383, 8.343, 5.73], [8.332, 9.299, 12.486], [2.467, 2.821, 7.177], [5.47, 8.047, 7.11], [5.261, 2.635, 6.6], [7.947, 3.78, 12.751], [9.355, 0.16, 6.366], [1.267, 4.969, 6.38], [10.402, 2.577, 6.291], [9.43, 6.233, 8.766], [3.481, 10.419, 5.581], [10.253, 1.352, 8.541], [1.674, 10.222, 9.335], [5.355, 6.516, 9.288], [2.72, 5.62, 6.06], [5.995, 0.452, 14.478], [8.972, 4.432, 10.47], [5.863, 1.833, 8.984], [5.405, 8.089, 11.45], [0.5, 0.884, 12.599], [7.583, 8.795, 5.781], [6.082, 9.27, 6.246], [5.866, 1.329, 10.516], [4.684, 9.489, 11.948], [9.072, 7.7, 9.312], [2.229, 6.995, 5.296], [9.606, 10.35, 10.423], [9.071, 9.065, 6.437], [2.196, 9.582, 5.011], [9.356, 1.251, 12.579], [1.453, 8.596, 7.336], [3.56, 4.339, 5.393], [7.563, 7.772, 9.934], [3.37, 10.364, 7.221], [10.128, 7.928, 10.483], [4.518, 7.212, 8.118], [3.714, 2.834, 6.08], [0.064, 4.609, 15.274], [1.316, 6.957, 12.46], [8.564, 0.135, 11.637], [8.152, 5.084, 11.715], [0.648, 9.788, 12.816], [0.401, 0.596, 9.815], [5.56, 4.096, 13.703], [3.457, 1.497, 5.15], [0.3, 9.778, 21.963], [3.804, 2.005, 22.171], [2.058, 3.357, 20.272], [9.246, 0.536, 19.384], [5.609, 8.651, 20.253], [7.303, 0.532, 23.551], [7.353, 5.91, 18.13], [7.299, 9.778, 21.964], [5.527, 3.346, 20.27], [7.143, 0.848, 18.082], [0.196, 2.875, 18.432], [5.551, 6.939, 23.982], [7.318, 4.69, 19.934], [3.802, 0.531, 23.55], [8.977, 1.895, 17.746], [7.373, 10.022, 19.757], [5.457, 7.317, 18.612], [2.051, 8.37, 22.447], [9.052, 3.123, 22.467], [9.05, 4.497, 23.936], [2.053, 1.682, 23.987], [0.07, 6.444, 15.96], [5.552, 8.369, 22.447], [0.413, 9.873, 19.839], [2.105, 1.96, 18.708], [5.603, 2.023, 18.732], [7.24, 8.088, 16.041], [3.745, 4.736, 19.805], [3.84, 9.981, 19.893], [7.301, 5.789, 23.561], [3.801, 5.789, 23.561], [7.37, 8.499, 18.303], [9.051, 6.938, 23.982], [5.55, 9.743, 23.914], [3.86, 6.068, 18.298], [2.049, 4.497, 23.936], [5.552, 3.121, 22.468], [3.933, 0.893, 18.389], [7.376, 3.37, 18.341], [2.141, 8.615, 20.299], [0.301, 5.788, 23.56], [5.567, 7.477, 16.626], [3.799, 4.529, 21.982], [0.302, 0.532, 23.55], [6.886, 9.911, 15.354], [9.099, 7.666, 16.767], [10.174, 5.716, 18.039], [0.3, 4.53, 21.98], [5.551, 4.497, 23.935], [7.302, 4.531, 21.981], [5.58, 5.837, 20.069], [0.302, 2.007, 22.171], [9.054, 9.742, 23.915], [2.05, 6.938, 23.98], [2.051, 0.646, 20.237], [3.802, 7.253, 22.165], [0.3, 7.252, 22.163], [9.052, 8.368, 22.447], [8.961, 5.984, 20.166], [8.992, 3.438, 20.385], [2.053, 3.121, 22.467], [9.052, 1.681, 23.989], [7.301, 7.252, 22.164], [7.303, 2.007, 22.172], [1.893, 5.797, 19.796], [5.684, 0.656, 20.181], [2.236, 7.336, 18.481], [5.554, 1.682, 23.989], [2.052, 9.744, 23.915], [3.021, 4.172, 14.945], [0.267, 8.162, 18.692], [3.797, 9.777, 21.962], [1.787, 7.043, 16.586], [0.077, 7.733, 14.452], [6.854, 1.711, 13.845], [3.798, 2.795, 16.004], [2.102, 8.48, 13.948], [3.832, 8.609, 18.411], [1.176, 0.096, 18.003], [3.954, 5.326, 13.67], [7.247, 4.581, 16.566], [8.877, 6.254, 12.518], [8.974, 8.642, 20.29], [10.02, 3.316, 13.968], [4.804, 1.224, 15.299], [5.474, 10.08, 13.233], [0.39, 4.364, 12.602], [9.88, 7.981, 12.449], [3.571, 7.145, 14.242], [10.013, 0.967, 16.298], [2.932, 4.974, 12.064], [9.056, 7.278, 18.729], [0.928, 1.871, 13.809], [0.168, 4.519, 19.766], [3.717, 3.312, 18.218], [1.745, 9.901, 15.424], [7.53, 6.028, 15.411]]}, "structure_after_r2SCAN": {"cell_angstrom": [10.5, 10.5, 29.0], "elements": "Si O O O O Si O Si O O O O O O O O Si O O O O Si Si O Si Si Si Si O O O O O O O O O Si O O O Si Si O O O Si O Si Si Si Si O O Si O O O O O O O Si Si O O Si Si O Si O O O O O O O Hf O O O O O O Hf Hf Hf Hf Hf Hf Hf O O Hf Hf Hf Hf Hf Hf Hf Hf Hf Hf O O O O O Hf O O O Hf O O Hf O O O O O O O O O O O O O Hf O O Hf O O O O O Hf O O O O O O O O Zr Zr O O Zr Ta O O Zr O O O Zr O O O Ta O Zr O O O", "tags": "0000011001100101111111111000100010000001101111100111010010010100111111102211121211121211122221211111122122122111212211122212221222112222111221121111111111111111111111111", "positions_angstrom": [[9.438, 1.567, 7.147], [3.667, 6.087, 7.306], [10.252, 8.343, 5.526], [7.912, 2.169, 7.3], [0.241, 3.894, 8.428], [1.528, 5.497, 11.786], [3.312, 9.3, 12.465], [0.986, 3.529, 7.054], [6.335, 0.138, 7.061], [6.743, 5.68, 11.326], [4.904, 0.134, 10.797], [3.45, 8.221, 8.829], [4.907, 9.695, 5.169], [1.07, 1.434, 11.096], [9.073, 8.654, 8.025], [2.261, 1.811, 16.537], [1.296, 0.445, 16.395], [7.41, 0.745, 10.891], [1.053, 5.462, 10.248], [5.837, 2.584, 11.578], [5.764, 3.839, 16.461], [6.288, 7.045, 10.522], [6.595, 2.983, 12.961], [8.642, 3.168, 16.05], [10.216, 5.008, 9.466], [6.342, 1.71, 7.416], [2.511, 9.424, 8.239], [1.383, 8.343, 5.73], [8.44, 9.314, 12.511], [2.467, 2.821, 7.177], [5.47, 8.047, 7.11], [5.261, 2.635, 6.6], [8.056, 3.786, 12.75], [9.355, 0.16, 6.366], [1.267, 4.969, 6.38], [10.402, 2.577, 6.291], [9.43, 6.233, 8.766], [3.481, 10.419, 5.581], [10.253, 1.352, 8.541], [1.708, 10.243, 9.335], [5.371, 6.527, 9.295], [2.72, 5.62, 6.06], [6.168, 0.424, 14.493], [9.067, 4.456, 10.504], [5.905, 1.838, 8.996], [5.476, 8.066, 11.487], [0.616, 0.891, 12.586], [7.583, 8.795, 5.781], [6.082, 9.27, 6.246], [5.965, 1.333, 10.522], [4.811, 9.491, 11.974], [9.09, 7.703, 9.309], [2.229, 6.995, 5.296], [9.7, 10.344, 10.455], [9.071, 9.065, 6.437], [2.196, 9.582, 5.011], [9.468, 1.26, 12.596], [1.453, 8.596, 7.336], [3.56, 4.339, 5.393], [7.59, 7.784, 9.94], [3.37, 10.364, 7.221], [10.156, 7.918, 10.477], [4.518, 7.212, 8.118], [3.714, 2.834, 6.08], [0.224, 4.588, 15.246], [1.445, 7.012, 12.373], [8.659, 0.152, 11.66], [8.229, 5.111, 11.73], [0.757, 9.798, 12.819], [0.449, 0.628, 9.807], [5.687, 4.044, 13.741], [3.457, 1.497, 5.15], [0.522, 9.724, 21.957], [4.026, 1.95, 22.166], [2.291, 3.302, 20.273], [9.475, 0.477, 19.39], [5.832, 8.592, 20.254], [7.525, 0.477, 23.546], [7.569, 5.86, 18.139], [7.521, 9.723, 21.959], [5.736, 3.282, 20.263], [7.369, 0.794, 18.096], [0.419, 2.824, 18.439], [5.773, 6.884, 23.977], [7.532, 4.635, 19.927], [4.024, 0.476, 23.545], [9.192, 1.859, 17.757], [7.601, 9.973, 19.752], [5.673, 7.259, 18.617], [2.273, 8.315, 22.442], [9.274, 3.068, 22.462], [9.272, 4.442, 23.931], [2.274, 1.627, 23.981], [0.262, 6.408, 15.954], [5.774, 8.314, 22.442], [0.637, 9.82, 19.83], [2.327, 1.91, 18.705], [5.817, 1.949, 18.727], [7.458, 8.059, 16.033], [3.959, 4.672, 19.792], [4.053, 9.922, 19.886], [7.522, 5.734, 23.556], [4.023, 5.734, 23.556], [7.592, 8.452, 18.303], [9.272, 6.883, 23.977], [5.772, 9.688, 23.909], [4.082, 6.014, 18.3], [2.271, 4.442, 23.93], [5.774, 3.066, 22.462], [4.145, 0.84, 18.413], [7.571, 3.318, 18.338], [2.364, 8.553, 20.293], [0.523, 5.733, 23.555], [5.804, 7.431, 16.631], [4.021, 4.474, 21.976], [0.524, 0.477, 23.545], [7.076, 9.888, 15.358], [9.308, 7.625, 16.771], [10.376, 5.656, 18.032], [0.522, 4.475, 21.975], [5.773, 4.442, 23.93], [7.524, 4.476, 21.976], [5.799, 5.778, 20.073], [0.524, 1.952, 22.166], [9.276, 9.687, 23.91], [2.272, 6.883, 23.975], [2.263, 0.593, 20.241], [4.023, 7.198, 22.16], [0.522, 7.197, 22.158], [9.274, 8.313, 22.442], [9.174, 5.93, 20.17], [9.206, 3.374, 20.372], [2.275, 3.066, 22.462], [9.274, 1.626, 23.984], [7.523, 7.197, 22.159], [7.525, 1.952, 22.167], [2.105, 5.735, 19.775], [5.906, 0.597, 20.179], [2.455, 7.279, 18.467], [5.776, 1.627, 23.984], [2.274, 9.689, 23.91], [3.169, 4.158, 14.9], [0.484, 8.102, 18.695], [4.019, 9.722, 21.957], [1.983, 6.987, 16.584], [0.247, 7.681, 14.435], [7.012, 1.683, 13.837], [3.996, 2.814, 15.975], [2.242, 8.466, 13.918], [4.053, 8.555, 18.404], [1.42, 0.028, 18.007], [4.094, 5.306, 13.602], [7.46, 4.536, 16.566], [8.954, 6.274, 12.542], [9.185, 8.583, 20.292], [10.17, 3.349, 13.895], [5.008, 1.199, 15.355], [5.62, 10.06, 13.256], [0.548, 4.424, 12.558], [9.986, 7.998, 12.444], [3.692, 7.108, 14.202], [10.223, 0.91, 16.345], [3.065, 5.012, 11.985], [9.267, 7.231, 18.734], [1.063, 1.897, 13.774], [0.383, 4.47, 19.753], [3.92, 3.269, 18.194], [1.918, 9.867, 15.412], [7.763, 5.982, 15.42]]}, "run_times": ["melt and quench of 2 cells with the learned potential PET-MAD, 64 runs (169 atoms): 3,575 to 5,745 s each on 4 vCPUs (AMD EPYC).", "r²SCAN relaxation, 128 runs (169 atoms): 101 to 1,097 s each on 16 vCPUs (AMD EPYC, Intel Xeon).", "HSE06 single point, 4 runs (169 atoms): 649 to 826 s each on 16 vCPUs (AMD EPYC, Intel Xeon)."]}